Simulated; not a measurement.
{"formula": "Li2O", "space_group": "Fm-3m", "property": "relaxed structure and ground state", "method": {"name": "vdW-DF2", "program": "VASP 6.6.1", "in_general": "The crystal is relaxed with density functional theory in VASP, a plane-wave PAW code, using vdW-DF2, a nonlocal van der Waals functional, with spin. DFT starts from a learned potential's guess (PET-MAD or PET-OMat) where that lies near the starting structure, and from the starting structure too where the guess goes far. A few collinear magnetic orders are tried wherever a moment survives, and the relaxation keeps the starting symmetry unless such an order lowers it. All this is at 0 K, for perfectly ordered crystals, without zero-point energy, spin–orbit coupling or a Hubbard U. VASP gives the energies, forces and stresses, and our own optimiser moves the atoms and the cell, with the stress corrected for the finite cutoff."}, "values": {"volume_Å3_per_atom": 8.35, "density_g_per_cm3": 1.98, "formation_energy_eV_per_atom": -2.193, "band_gap_eV": 5.32, "least_direct_gap_eV": 5.5, "magnetic_order": "none"}, "structure": {"cell": {"a": 4.645}, "sites": [["Li", "8c", 0.25, 0.25, 0.25], ["O", "4a", 0, 0, 0]], "relaxed_in": "vdW-DF2", "starting_structure": "a measured one from the Crystallography Open Database", "before_relaxation": {"space_group": "Fm-3m", "cell": {"a": 4.614}, "sites": [["Li", "8c", 0.25, 0.25, 0.25], ["O", "4a", 0, 0, 0]]}}, "measured": ["Measured at an unlisted temperature: a = 4.614 Å (David et al., Journal of the American Chemical Society, 2007; COD 4121514). The relaxed volume is 2.0% larger."], "notes_on_the_results": {"notes": ["Relaxed Li₂O: space group Fm-3m, 3 atoms in the primitive cell, 8.35 Å³ per atom, 1.98 g/cm³", "Neighbours: Li has 4 O at 2.01 Å [LiO₄ tetrahedron]. O has 8 Li at 2.01 Å [OLi₈ cube]. The shortest Li–Li distance is 2.32 Å.", "Formation energy: −2.193 eV per atom, from bcc Li (space group Im-3m) and O₂ molecules.", "Magnetism: no moments survive from a start with parallel spins.", "Band gap (vdW-DF2): 5.32 eV, indirect, from Γ to X. The least direct gap is 5.50 eV, at Γ."]}, "run_times": {"this_calculation": ["VASP, vdW-DF2 single point, 2 runs (3 atoms): 8 s (6×6×6 k-mesh, spin-polarised, light settings) and 12 s (9×9×9 k-mesh) on 16 vCPUs (AMD EPYC).", "The learned potential PET-OMat, finite-difference Hessian to precondition DFT's relaxation (3 atoms): 10 s on 4 vCPUs (AMD EPYC).", "VASP, vdW-DF2 relaxation (3 atoms, 6×6×6 k-mesh, 3 steps): 26 s on 16 vCPUs (AMD EPYC).", "VASP, vdW-DF2 single point with band energies (3 atoms, 7×7×7 k-mesh, bands at 90 k-points): 10 s on 16 vCPUs (AMD EPYC).", "Together these used 16 vCPU-minutes."]}}